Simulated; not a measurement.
{"formula": "InSnMoO6", "space_group": "P4_2nm", "property": "a calculation that gave no result", "of": {"calculation": "a switching path"}, "method": {"name": "a switching path, for the crystal as relaxed in r²SCAN+U (U = 2.7 eV on Mo)", "program": "The DFT code for the ground state"}, "notes": ["The remaining notes are on the crystal's structure and ground state.", "The gap in r²SCAN+U may be too narrow, but a U on Mo or W can also open a gap in a crystal that is really a metal.", "r²SCAN+U can choose the wrong magnetic order, or give one to a crystal that really has none.", "A U can give moments to a compound with one d electron that really has none, as it does the metal SrVO₃, and VO₂, whose ions really pair."], "structure": {"cell": {"a": 4.729, "c": 9.691}, "sites": [["In", "2a", 0, 0, 0], ["Sn", "2a", 0, 0, 0.3337], ["Mo", "2a", 0, 0, 0.666], ["O", "4c", 0.1852, 0.1852, 0.5061], ["O", "4c", 0.1961, 0.1961, 0.8237], ["O", "4c", 0.2116, 0.2116, 0.1742]], "relaxed_in": "r²SCAN+U (U = 2.7 eV on Mo)", "starting_structure": "a calculated one from the Alexandria database"}, "ground_state": {"method": "r²SCAN+U", "program": "dft", "energy_above_hull_meV_per_atom": 18, "magnetic_order": "antiferromagnetic"}, "notes_on_the_results": {"notes": ["The polarisation would be the change from a reference, a non-polar structure halfway to the reversed crystal, and each one that DFT was given couldn't be relaxed, or changed too far as it relaxed. The search found only far references, which take a large shear, or a shift of over 1.2 Å for some atom or 0.56 Å as a root mean square. A real crystal may well not switch by so long a route."]}, "run_times": {"this_calculation": ["r²SCAN+U relaxation, 5 runs (18 atoms, spin-polarised): from 11 s (36 k-points, 2 steps) to 2.8 min (50 k-points, 24 steps) on 16 vCPUs (Intel Xeon), summing to 4.7 min.", "r²SCAN+U single point (18 atoms, 180 k-points, spin-polarised): 40 s on 16 vCPUs (Intel Xeon).", "r²SCAN+U relaxation, unconverged (18 atoms, 50 k-points, spin-polarised, 31 steps): 4.0 min on 16 vCPUs (Intel Xeon).", "Together these used 2.5 vCPU-hours."]}}